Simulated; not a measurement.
{"material": "amorphous Tm₁O₁.₀₉N₀.₂₇ on Si", "family": "amorphous insulators on silicon, germanium and other cubic channels", "design": {"channel": "Si", "host": "Tm", "guest": null, "share": 0.3, "nitrogen": 0.2}, "what": "one periodic stack of partly crystallised Tm₁O₁.₀₉N₀.₂₇ and Si(001), with two interfaces", "formula": "Tm48N16O64Si88", "method": "A stack is periodic, with two abrupt interfaces on Si(001), and has no native oxide, interlayer, hydrogen or fixed charge. The insulator has just enough extra anions to take the electrons of the faces' cut bonds. The insulator was melted and quenched between the faces by the learned potential PET-MAD, with every mass set to 25 u, under restraints that keep the channel whole, its back bonds free of anions, the anions apart and the film unpolarised. Then r²SCAN relaxed it for up to about eight steps at one k-point, with the channel's inner planes held, and lined up the two sides by the potentials at their atoms. The insulator's edges are medians over 6 cells of the glass alone, which PET-MAD quenched and r²SCAN relaxed. They are from PBE0 with 1/ε∞ of exact exchange, in one snapshot of PET-MAD's zero-point and 300 K vibrations. The channel's edges are HSE06's at r²SCAN's lattice, with the valence edge raised as spin–orbit coupling raises r²SCAN's. The code is our DFT code, but for the channel's lattice and spin–orbit shift and the glass's ε∞, which are VASP's.", "check_against_measurements": {"summary": "This method failed its check, against internal photoemission from one group on 12 channels and photoemission from seven groups on silicon. Between channels, a change in the insulator's conduction edge over the channel's valence edge was 0.68 eV off (root mean square), where 0.5 was allowed and predicting no change gives 0.70. A change of insulator was 0.69 eV off for electrons, against 0.64, and 0.87 for holes, against 0.92. Without silica, both were about twice as far off as predicting no change. Against internal photoemission, the conduction edges of insulators other than silica lay 0.5 eV too low on silicon, on average, and 0.5 eV too high on germanium. Barriers for holes were 0.7 eV too high on average, and Al₂O₃'s and HfO₂'s on silicon 0.9 to 2.3 eV too high. Nine of the alloy channels weren't compared, SiGe among them. The channel's gap, which the barrier for electrons subtracts, is unchecked, as are the density, the permittivity and the bonds.", "properties": {}}, "known_limit": "Where our DFT code holds a lanthanide's 4f shell in the core, it uses pslibrary's PAW files with an added f projector. That projector was set by agreement with VASP, so a repeat in VASP isn't wholly independent.", "caveats": ["The potential feels no long-range field, and it sets where the ions near the interface end up, and so the interface's dipole. Melting eight pairs again in r²SCAN moved their mean barriers by up to 0.7 eV, and the standard errors leave that out.", "A stack has a gap if r²SCAN gives it over 0.3 eV at its one k-point. The others are averaged in, and the mean is unsound if they are the majority.", "The learned potential treated Tm as Lu. DFT has Tm with its 4f shell in the core, so the edges leave out any 4f levels.", "By our own rule, a cell is partly crystallised if its cations' strongest Bragg peak is over half a perfect crystal's. Glassy ones have 0.15 to 0.4 of it, and some lie between.", "The hybrid's gaps of these glasses can miss those of real films by about 2 eV either way. Silica's is 9.9 eV against a measured 8.9 (Afanas'ev and Stesmans, 2000)."], "this_stack": {"electron_barrier_ev": 1.298, "hole_barrier_ev": 1.587, "r2scan_gap_at_one_k_point_ev": 1.068}, "mean_of_all_stacks": {"electron_barrier_ev": 1.299, "hole_barrier_ev": 1.587, "percent_with_a_gap": 70.0}, "partly_crystallised": true, "strongest_bragg_peak_of_the_cations": 0.505, "mean_atom_of_the_channel_faces": {"bonds_to_insulator_anions": 2.0, "bonds_to_insulator_cations": 0.0, "bonds_along_the_face": 0.0, "share_with_under_four_bonds": 0.0}, "largest_force_left_ev_angstrom": 0.26, "quench_ps": 14.4, "structure_from_learned_potential": {"lattice_angstrom": [[10.88, 0.0, 0.0], [0.0, 10.88, 0.0], [0.0, 0.0, 30.909]], "sites_fractional": [["Si", 0.0272, 0.0299, 0.4517], ["Si", 0.2109, 0.2475, 0.4466], ["Si", 0.9661, 0.4861, 0.4334], ["Si", 0.2774, 0.76, 0.4436], ["Si", 0.4731, 0.9785, 0.4379], ["Si", 0.7785, 0.2654, 0.4353], ["Si", 0.5233, 0.5257, 0.4351], ["Si", 0.7284, 0.7332, 0.4366], ["Si", 0.118, 0.3766, 0.3952], ["Si", 0.3635, 0.1348, 0.4015], ["Si", 0.1231, 0.8759, 0.405], ["Si", 0.3745, 0.6265, 0.3937], ["Si", 0.6254, 0.371, 0.396], ["Si", 0.8893, 0.1197, 0.3965], ["Si", 0.6227, 0.8808, 0.3942], ["Si", 0.8658, 0.6289, 0.3913], ["Si", 0.0007, 0.2491, 0.3507], ["Si", 0.2457, 0.0003, 0.3558], ["Si", 0.004, 0.7557, 0.3542], ["Si", 0.2484, 0.4988, 0.3521], ["Si", 0.4952, 0.2469, 0.3539], ["Si", 0.7543, 0.0031, 0.3524], ["Si", 0.5008, 0.751, 0.3506], ["Si", 0.7451, 0.4969, 0.3501], ["Si", 0.125, 0.125, 0.308], ["Si", 0.375, 0.375, 0.308], ["Si", 0.125, 0.625, 0.308], ["Si", 0.375, 0.875, 0.308], ["Si", 0.625, 0.125, 0.308], ["Si", 0.875, 0.375, 0.308], ["Si", 0.625, 0.625, 0.308], ["Si", 0.875, 0.875, 0.308], ["Si", 0.0, 0.0, 0.264], ["Si", 0.25, 0.25, 0.264], ["Si", 0.0, 0.5, 0.264], ["Si", 0.25, 0.75, 0.264], ["Si", 0.5, 0.0, 0.264], ["Si", 0.75, 0.25, 0.264], ["Si", 0.5, 0.5, 0.264], ["Si", 0.75, 0.75, 0.264], ["Si", 0.125, 0.375, 0.22], ["Si", 0.375, 0.125, 0.22], ["Si", 0.125, 0.875, 0.22], ["Si", 0.375, 0.625, 0.22], ["Si", 0.625, 0.375, 0.22], ["Si", 0.875, 0.125, 0.22], ["Si", 0.625, 0.875, 0.22], ["Si", 0.875, 0.625, 0.22], ["Si", 0.0, 0.25, 0.176], ["Si", 0.25, 0.0, 0.176], ["Si", 0.0, 0.75, 0.176], ["Si", 0.25, 0.5, 0.176], ["Si", 0.5, 0.25, 0.176], ["Si", 0.75, 0.0, 0.176], ["Si", 0.5, 0.75, 0.176], ["Si", 0.75, 0.5, 0.176], ["Si", 0.125, 0.125, 0.132], ["Si", 0.375, 0.375, 0.132], ["Si", 0.125, 0.625, 0.132], ["Si", 0.375, 0.875, 0.132], ["Si", 0.625, 0.125, 0.132], ["Si", 0.875, 0.375, 0.132], ["Si", 0.625, 0.625, 0.132], ["Si", 0.875, 0.875, 0.132], ["Si", 0.9972, 0.0058, 0.0882], ["Si", 0.2454, 0.2514, 0.086], ["Si", 0.0021, 0.5007, 0.0877], ["Si", 0.2492, 0.7508, 0.0884], ["Si", 0.5013, 0.0003, 0.0854], ["Si", 0.7506, 0.2462, 0.0878], ["Si", 0.4997, 0.5026, 0.0884], ["Si", 0.751, 0.7445, 0.0869], ["Si", 0.1169, 0.3751, 0.0407], ["Si", 0.3723, 0.1295, 0.0408], ["Si", 0.1226, 0.8801, 0.0464], ["Si", 0.3774, 0.6296, 0.0437], ["Si", 0.6275, 0.3771, 0.0464], ["Si", 0.8744, 0.125, 0.0413], ["Si", 0.6287, 0.8683, 0.0418], ["Si", 0.8789, 0.6205, 0.0424], ["Si", 0.9751, 0.2687, 0.9944], ["Si", 0.2671, 0.9784, 0.0005], ["Si", 0.9796, 0.7765, 0.0023], ["Si", 0.2633, 0.489, 0.0011], ["Si", 0.4767, 0.2843, 0.0029], ["Si", 0.7725, 0.9708, 0.9988], ["Si", 0.4908, 0.7632, 0.994], ["Si", 0.7715, 0.4738, 0.9997], ["N", 0.8005, 0.456, 0.8184], ["Tm", 0.9348, 0.818, 0.911], ["O", 0.7614, 0.4584, 0.5405], ["Tm", 0.3773, 0.2332, 0.6143], ["Tm", 0.6384, 0.4517, 0.605], ["Tm", 0.5053, 0.976, 0.6734], ["Tm", 0.7502, 0.9847, 0.4868], ["O", 0.0276, 0.9787, 0.8802], ["O", 0.5607, 0.1714, 0.6925], ["O", 0.0053, 0.5604, 0.4774], ["Tm", 0.4966, 0.3744, 0.7056], ["O", 0.7766, 0.8666, 0.8687], ["N", 0.1248, 0.9864, 0.5871], ["O", 0.1624, 0.7276, 0.7494], ["O", 0.2165, 0.7155, 0.6177], ["Tm", 0.1062, 0.3733, 0.7111], ["Tm", 0.928, 0.1297, 0.7402], ["Tm", 0.5765, 0.4629, 0.8283], ["N", 0.2923, 0.9458, 0.6807], ["O", 0.0601, 0.7324, 0.9594], ["Tm", 0.2261, 0.4918, 0.8838], ["N", 0.4231, 0.5125, 0.8729], ["O", 0.3779, 0.7452, 0.7941], ["Tm", 0.5664, 0.7204, 0.7594], ["O", 0.9576, 0.1989, 0.5596], ["O", 0.5683, 0.2698, 0.8086], ["O", 0.3822, 0.3997, 0.988], ["O", 0.2416, 0.7612, 0.8843], ["O", 0.7391, 0.1936, 0.4794], ["O", 0.474, 0.4971, 0.4836], ["Tm", 0.7632, 0.2371, 0.6691], ["O", 0.6565, 0.3928, 0.8918], ["N", 0.8729, 0.8683, 0.9773], ["Tm", 0.707, 0.2177, 0.9324], ["Tm", 0.5931, 0.1056, 0.7602], ["O", 0.5467, 0.0268, 0.48], ["O", 0.2272, 0.9651, 0.9496], ["O", 0.5679, 0.2887, 0.5641], ["O", 0.4607, 0.4059, 0.6357], ["N", 0.4622, 0.8478, 0.5589], ["Tm", 0.8354, 0.8892, 0.6811], ["Tm", 0.1691, 0.5233, 0.5153], ["Tm", 0.299, 0.8945, 0.6003], ["O", 0.9907, 0.7639, 0.6749], ["Tm", 0.8615, 0.6115, 0.5271], ["N", 0.9774, 0.5075, 0.7422], ["O", 0.77, 0.2528, 0.7435], ["O", 0.0942, 0.5006, 0.6486], ["Tm", 0.9587, 0.7081, 0.7444], ["Tm", 0.514, 0.0408, 0.5487], ["Tm", 0.234, 0.9726, 0.8797], ["O", 0.2459, 0.1679, 0.8636], ["O", 0.696, 0.03, 0.957], ["O", 0.7506, 0.0611, 0.7979], ["O", 0.8821, 0.6352, 0.8934], ["Tm", 0.3062, 0.5612, 0.7563], ["N", 0.1787, 0.2445, 0.6163], ["N", 0.4855, 0.7244, 0.9397], ["O", 0.5104, 0.5136, 0.7602], ["Tm", 0.765, 0.2409, 0.8258], ["Tm", 0.3462, 0.9234, 0.7595], ["O", 0.2617, 0.6846, 0.49], ["O", 0.9081, 0.9343, 0.7439], ["Tm", 0.4197, 0.3519, 0.5233], ["O", 0.62, 0.635, 0.4486], ["O", 0.9532, 0.2832, 0.6785], ["O", 0.16, 0.3497, 0.7811], ["Tm", 0.2551, 0.7477, 0.9529], ["O", 0.9466, 0.9844, 0.4934], ["Tm", 0.1173, 0.0844, 0.6562], ["Tm", 0.1889, 0.1624, 0.7903], ["Tm", 0.7976, 0.6702, 0.8333], ["Tm", 0.526, 0.4865, 0.934], ["O", 0.3936, 0.1061, 0.785], ["O", 0.9853, 0.1547, 0.8082], ["O", 0.6269, 0.1233, 0.8786], ["O", 0.3331, 0.5031, 0.5574], ["O", 0.5295, 0.2702, 0.9538], ["O", 0.1861, 0.5655, 0.8228], ["Tm", 0.2009, 0.7757, 0.6855], ["Tm", 0.0255, 0.665, 0.6152], ["O", 0.8543, 0.2385, 0.8873], ["Tm", 0.4376, 0.7163, 0.8639], ["N", 0.1298, 0.134, 0.4704], ["O", 0.4385, 0.9556, 0.8703], ["O", 0.1183, 0.1506, 0.7249], ["O", 0.5946, 0.6253, 0.5762], ["Tm", 0.0411, 0.1922, 0.8885], ["O", 0.025, 0.5295, 0.5629], ["N", 0.9645, 0.7585, 0.8132], ["O", 0.0525, 0.3943, 0.8782], ["O", 0.2411, 0.3486, 0.487], ["O", 0.7015, 0.5396, 0.9596], ["N", 0.8578, 0.3607, 0.9733], ["O", 0.05, 0.2029, 0.9557], ["O", 0.7939, 0.3248, 0.6105], ["Tm", 0.1512, 0.1478, 0.5473], ["O", 0.7577, 0.6702, 0.7509], ["O", 0.2331, 0.5451, 0.9522], ["O", 0.7762, 0.7741, 0.4849], ["N", 0.7184, 0.0041, 0.5542], ["O", 0.6011, 0.6768, 0.8279], ["O", 0.8712, 0.378, 0.4506], ["O", 0.3738, 0.8669, 0.9983], ["Tm", 0.8522, 0.4487, 0.903], ["O", 0.6801, 0.4248, 0.6804], ["Tm", 0.6202, 0.9406, 0.8997], ["Tm", 0.2982, 0.5238, 0.6456], ["Tm", 0.4491, 0.1563, 0.85], ["Tm", 0.1586, 0.7584, 0.8171], ["O", 0.3515, 0.1776, 0.5458], ["Tm", 0.4457, 0.6619, 0.533], ["Tm", 0.022, 0.4572, 0.8088], ["O", 0.1984, 0.9534, 0.8088], ["O", 0.3817, 0.8663, 0.4541], ["Tm", 0.0023, 0.3473, 0.6128], ["O", 0.4379, 0.0521, 0.6141], ["O", 0.6581, 0.8669, 0.6502], ["O", 0.8648, 0.7476, 0.5809], ["Tm", 0.9067, 0.9546, 0.8191], ["Tm", 0.9179, 0.0049, 0.58], ["N", 0.3023, 0.417, 0.706], ["Tm", 0.6618, 0.8118, 0.5853], ["Tm", 0.769, 0.2649, 0.5441], ["O", 0.3535, 0.6593, 0.6955], ["N", 0.5395, 0.9172, 0.7408], ["Tm", 0.7868, 0.4656, 0.7427], ["N", 0.9003, 0.049, 0.6514]]}, "structure_after_r2scan": {"lattice_angstrom": [[10.88, 0.0, 0.0], [0.0, 10.88, 0.0], [0.0, 0.0, 30.909]], "sites_fractional": [["Si", 0.0273, 0.0271, 0.4525], ["Si", 0.2152, 0.2438, 0.4498], ["Si", 0.9631, 0.4813, 0.4338], ["Si", 0.277, 0.7602, 0.4415], ["Si", 0.4717, 0.9792, 0.4394], ["Si", 0.7786, 0.2616, 0.433], ["Si", 0.5163, 0.5198, 0.4385], ["Si", 0.7206, 0.7268, 0.4375], ["Si", 0.1203, 0.3741, 0.3976], ["Si", 0.3634, 0.1343, 0.4023], ["Si", 0.1212, 0.875, 0.405], ["Si", 0.375, 0.6226, 0.394], ["Si", 0.623, 0.3712, 0.397], ["Si", 0.893, 0.1186, 0.3956], ["Si", 0.6212, 0.88, 0.3951], ["Si", 0.8611, 0.6246, 0.3922], ["Si", 0.0031, 0.2504, 0.3507], ["Si", 0.2454, 0.9999, 0.3558], ["Si", 0.0011, 0.7535, 0.3545], ["Si", 0.2471, 0.497, 0.3523], ["Si", 0.4945, 0.2461, 0.354], ["Si", 0.7542, 0.0019, 0.3525], ["Si", 0.5002, 0.7494, 0.3509], ["Si", 0.7424, 0.4947, 0.3501], ["Si", 0.125, 0.125, 0.308], ["Si", 0.375, 0.375, 0.308], ["Si", 0.125, 0.625, 0.308], ["Si", 0.375, 0.875, 0.308], ["Si", 0.625, 0.125, 0.308], ["Si", 0.875, 0.375, 0.308], ["Si", 0.625, 0.625, 0.308], ["Si", 0.875, 0.875, 0.308], ["Si", 0.0, 0.0, 0.264], ["Si", 0.25, 0.25, 0.264], ["Si", 0.0, 0.5, 0.264], ["Si", 0.25, 0.75, 0.264], ["Si", 0.5, 0.0, 0.264], ["Si", 0.75, 0.25, 0.264], ["Si", 0.5, 0.5, 0.264], ["Si", 0.75, 0.75, 0.264], ["Si", 0.125, 0.375, 0.22], ["Si", 0.375, 0.125, 0.22], ["Si", 0.125, 0.875, 0.22], ["Si", 0.375, 0.625, 0.22], ["Si", 0.625, 0.375, 0.22], ["Si", 0.875, 0.125, 0.22], ["Si", 0.625, 0.875, 0.22], ["Si", 0.875, 0.625, 0.22], ["Si", 0.0, 0.25, 0.176], ["Si", 0.25, 0.0, 0.176], ["Si", 0.0, 0.75, 0.176], ["Si", 0.25, 0.5, 0.176], ["Si", 0.5, 0.25, 0.176], ["Si", 0.75, 0.0, 0.176], ["Si", 0.5, 0.75, 0.176], ["Si", 0.75, 0.5, 0.176], ["Si", 0.125, 0.125, 0.132], ["Si", 0.375, 0.375, 0.132], ["Si", 0.125, 0.625, 0.132], ["Si", 0.375, 0.875, 0.132], ["Si", 0.625, 0.125, 0.132], ["Si", 0.875, 0.375, 0.132], ["Si", 0.625, 0.625, 0.132], ["Si", 0.875, 0.875, 0.132], ["Si", 0.9984, 0.0044, 0.0881], ["Si", 0.2473, 0.2502, 0.0866], ["Si", 0.0033, 0.5004, 0.0882], ["Si", 0.2507, 0.7509, 0.0881], ["Si", 0.5018, 0.9991, 0.0856], ["Si", 0.752, 0.2453, 0.0876], ["Si", 0.5014, 0.5011, 0.0886], ["Si", 0.7527, 0.7436, 0.0875], ["Si", 0.1213, 0.3757, 0.0422], ["Si", 0.373, 0.1283, 0.0406], ["Si", 0.1258, 0.8811, 0.0455], ["Si", 0.383, 0.6317, 0.0441], ["Si", 0.6302, 0.3779, 0.0458], ["Si", 0.8766, 0.1243, 0.0409], ["Si", 0.6308, 0.8675, 0.0427], ["Si", 0.8818, 0.6214, 0.0428], ["Si", 0.9828, 0.2684, 0.9961], ["Si", 0.27, 0.9777, 0.9985], ["Si", 0.9847, 0.7747, 0.0018], ["Si", 0.2695, 0.4896, 0.0032], ["Si", 0.4788, 0.2824, 0.0031], ["Si", 0.7755, 0.9663, 0.9995], ["Si", 0.4964, 0.7643, 0.9931], ["Si", 0.7776, 0.4751, 0.9995], ["N", 0.8074, 0.4471, 0.8201], ["Tm", 0.941, 0.8179, 0.9098], ["O", 0.7823, 0.4702, 0.5429], ["Tm", 0.3585, 0.2238, 0.6321], ["Tm", 0.6529, 0.45, 0.6006], ["Tm", 0.5203, 0.9666, 0.6756], ["Tm", 0.743, 0.9806, 0.4857], ["O", 0.0343, 0.9759, 0.8766], ["O", 0.5575, 0.1669, 0.6907], ["O", 0.0072, 0.5583, 0.4765], ["Tm", 0.5204, 0.367, 0.701], ["O", 0.7874, 0.864, 0.8653], ["N", 0.125, 0.984, 0.5892], ["O", 0.1692, 0.6673, 0.7458], ["O", 0.2374, 0.722, 0.6224], ["Tm", 0.1238, 0.3561, 0.7016], ["Tm", 0.9273, 0.1609, 0.7457], ["Tm", 0.5846, 0.4574, 0.8289], ["N", 0.3202, 0.9336, 0.6907], ["O", 0.0651, 0.732, 0.9587], ["Tm", 0.2267, 0.5062, 0.8851], ["N", 0.4292, 0.5108, 0.8739], ["O", 0.3818, 0.7338, 0.7916], ["Tm", 0.5679, 0.7026, 0.7524], ["O", 0.9778, 0.2274, 0.5545], ["O", 0.5786, 0.2622, 0.812], ["O", 0.3867, 0.3994, 0.9884], ["O", 0.2452, 0.7438, 0.882], ["O", 0.7405, 0.1835, 0.4758], ["O", 0.4611, 0.4866, 0.4858], ["Tm", 0.7719, 0.2065, 0.6598], ["O", 0.6655, 0.383, 0.8932], ["N", 0.8773, 0.8667, 0.9774], ["Tm", 0.7162, 0.2135, 0.9386], ["Tm", 0.6114, 0.1121, 0.7606], ["O", 0.5394, 0.0277, 0.4827], ["O", 0.2314, 0.9621, 0.947], ["O", 0.5969, 0.2807, 0.5537], ["O", 0.4626, 0.3924, 0.6174], ["N", 0.4646, 0.854, 0.5608], ["Tm", 0.8373, 0.8827, 0.6847], ["Tm", 0.1758, 0.5203, 0.5127], ["Tm", 0.3081, 0.9038, 0.6037], ["O", 0.9981, 0.7613, 0.6763], ["Tm", 0.8754, 0.6241, 0.5265], ["N", 0.9744, 0.4609, 0.7402], ["O", 0.7516, 0.2486, 0.733], ["O", 0.1074, 0.5083, 0.6472], ["Tm", 0.9713, 0.6626, 0.7373], ["Tm", 0.523, 0.0631, 0.5524], ["Tm", 0.238, 0.9621, 0.8754], ["O", 0.2549, 0.1574, 0.8627], ["O", 0.6963, 0.0224, 0.958], ["O", 0.7815, 0.0835, 0.7975], ["O", 0.8968, 0.6359, 0.8893], ["Tm", 0.3152, 0.5232, 0.756], ["N", 0.1638, 0.2437, 0.6223], ["N", 0.4937, 0.7259, 0.939], ["O", 0.5238, 0.4882, 0.7595], ["Tm", 0.7658, 0.2401, 0.8371], ["Tm", 0.3724, 0.9241, 0.7635], ["O", 0.257, 0.6863, 0.4876], ["O", 0.9207, 0.9686, 0.7401], ["Tm", 0.424, 0.3617, 0.5389], ["O", 0.6082, 0.6352, 0.4532], ["O", 0.9551, 0.2591, 0.6744], ["O", 0.2042, 0.3548, 0.7727], ["Tm", 0.2618, 0.747, 0.9518], ["O", 0.9437, 0.9812, 0.4938], ["Tm", 0.0777, 0.0863, 0.6561], ["Tm", 0.2081, 0.1646, 0.7867], ["Tm", 0.8081, 0.6652, 0.8281], ["Tm", 0.534, 0.483, 0.9346], ["O", 0.4084, 0.1076, 0.7865], ["O", 0.0117, 0.2019, 0.8104], ["O", 0.6378, 0.1179, 0.8815], ["O", 0.324, 0.5314, 0.5603], ["O", 0.5309, 0.2641, 0.954], ["O", 0.1829, 0.5483, 0.8218], ["Tm", 0.2337, 0.7601, 0.6903], ["Tm", 0.0473, 0.6785, 0.6146], ["O", 0.867, 0.2328, 0.8948], ["Tm", 0.4477, 0.7136, 0.8611], ["N", 0.1334, 0.1271, 0.4714], ["O", 0.4477, 0.9446, 0.8676], ["O", 0.1213, 0.1551, 0.7243], ["O", 0.5954, 0.6245, 0.5713], ["Tm", 0.056, 0.1926, 0.8908], ["O", 0.0367, 0.5449, 0.5621], ["N", 0.9706, 0.7547, 0.802], ["O", 0.0623, 0.3921, 0.8808], ["O", 0.2465, 0.3364, 0.4923], ["O", 0.7145, 0.5398, 0.9574], ["N", 0.865, 0.3603, 0.9757], ["O", 0.063, 0.2036, 0.9585], ["O", 0.8014, 0.3154, 0.6066], ["Tm", 0.1571, 0.1502, 0.5494], ["O", 0.7644, 0.6534, 0.7468], ["O", 0.2362, 0.5475, 0.9554], ["O", 0.7771, 0.7713, 0.4841], ["N", 0.7191, 0.9954, 0.5531], ["O", 0.6078, 0.6653, 0.8236], ["O", 0.8692, 0.3726, 0.453], ["O", 0.3784, 0.8677, 0.9969], ["Tm", 0.8615, 0.451, 0.9037], ["O", 0.682, 0.4391, 0.6726], ["Tm", 0.6307, 0.932, 0.8996], ["Tm", 0.3167, 0.527, 0.6376], ["Tm", 0.4584, 0.1517, 0.8527], ["Tm", 0.1667, 0.7396, 0.8104], ["O", 0.3528, 0.1893, 0.5584], ["Tm", 0.4438, 0.6747, 0.5299], ["Tm", 0.0343, 0.4169, 0.8071], ["O", 0.2018, 0.9443, 0.8053], ["O", 0.3826, 0.8635, 0.4544], ["Tm", 0.0024, 0.3582, 0.6083], ["O", 0.4443, 0.0503, 0.6186], ["O", 0.6611, 0.8423, 0.6526], ["O", 0.8821, 0.7644, 0.5793], ["Tm", 0.924, 0.9472, 0.8138], ["Tm", 0.9182, 0.9689, 0.5744], ["N", 0.3251, 0.3917, 0.6927], ["Tm", 0.657, 0.8103, 0.5856], ["Tm", 0.7919, 0.2769, 0.5358], ["O", 0.3883, 0.6411, 0.6978], ["N", 0.5669, 0.914, 0.7443], ["Tm", 0.7798, 0.4493, 0.7405], ["N", 0.8789, 0.0319, 0.6433]]}, "definitions": "The barrier for holes is the channel's valence edge less the insulator's, and that for electrons is the insulator's conduction edge less the channel's. By our own rule, the glass's valence edge passes over one filled level for every 20 anions, which in oxides usually puts it 0.2 to 0.7 eV under the highest, and with nitrogen can put it further. Its conduction edge passes over up to as many empty levels that are spread over fewer than ten atoms.", "run_times": ["r²SCAN and HSE06 on the channel's crystal in our DFT code (8 atoms): 26 s on 16 vCPUs (Intel Xeon).", "melt, quench and vibrations of the glass with PET-MAD, 6 runs (97 atoms): 1,436 to 1,879 s each on 4 vCPUs (AMD EPYC, Intel Xeon).", "r²SCAN relaxation of the glass in our DFT code, 6 runs (97 atoms): 157 to 690 s each on 16 vCPUs (AMD EPYC, Intel Xeon).", "levels of the glass in our DFT code, once with HSE06 and twice with dielectric-dependent PBE0, 6 runs (97 atoms): 220 to 539 s each on 16 vCPUs (AMD EPYC, Intel Xeon).", "melt and quench of the insulator on the channel with PET-MAD, 10 runs (216 atoms): 531 to 3,846 s each on 16 vCPUs (AMD EPYC, Intel Xeon).", "r²SCAN relaxation of the stack in our DFT code, 10 runs (216 atoms): 130 to 386 s each on 16 vCPUs (AMD EPYC, Intel Xeon)."]}